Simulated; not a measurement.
{"film": "amorphous Ga–Zn oxide (Ga:Zn = 1:2)", "defect": "an oxygen vacancy", "method": "Plane-wave PAW DFT in VASP 6.6.1, with the potentials In_d, Ga_d_GW, Zn, O and H, at 450 eV, in a periodic amorphous cell of about 72 metal atoms, made self-consistent at the one k-point (¼, ¼, ¼). Each run begins with a rough one in PBEsol, which in a charged cell gives a BRMIX warning, as it starts from neutral atoms. Every run is a single point at a structure that r²SCAN relaxed in our DFT code, in a cell that a learned potential had quenched. A defect's structure is a minimum from a search about one site. It needn't be the lowest there, nor its charge the stable one. The cell has one defect for about 100 O, and a uniform background cancels any charge. Its O are matched to the perfect film's by the least movement, which also names any vacant site, and a distance from the defect is from the nearest of that site and its H. The O K edge is the absorption of X-rays by one O's 1s electron, in the dipole approximation, as the mean of three polarisations. The cell is made self-consistent, without spin, with a whole 1s electron or half of one taken from that O and from the cell, in the meta-GGA r²SCAN or LAK. With that density held, the empty levels are found at four special k-points. A line's energy is its level, plus the cost in total energy of the whole hole in the same functional, plus one constant for each method, which puts crystalline ZnO's highest peak at 537.6 eV, the median of seven published spectra, which span 1.1 eV. Lines are Gaussians, 1 eV wide at half height, and there are no vibrations or excitations of a second electron. Everything is for 528 to 548 eV. The edge is where the cross-section first reaches 0.25 Mb, the mean energy is weighted by it, and a peak is a maximum that stands out by 3% of the highest. An initial-state shift is the depth of r²SCAN's 1s level with no hole, less the mean in the perfect cell. For that, the levels of the half of the atoms that lie furthest from the defect are aligned with the perfect cell's. The O is the hydroxyl's, or at a vacancy the one within 4 Å whose level the vacancy changes most, up or down. It's compared with the O at the same site of the perfect film. A film's spectrum would be the mean over all its O. The initial-state shifts aren't corrected for the charged defect's periodic images or background. In, Ga and Zn count as bonded to O within 2.65, 2.35 and 2.5 Å, and to H within 2.45, 2.2 and 2.25, and H to O within 1.3.", "film's_making": "The film is modelled by 7 cubic, periodic and stoichiometric cells of 156 atoms, with no surface and no hydrogen of their own. A learned potential cooled each from a melt, at 30 K/ps from 1,900 to 700 K, at no pressure. Most compositions were cooled more slowly, but those like this one then tend to crystallise. 1 more of this film's cells was dropped for beginning to crystallise. r²SCAN relaxed the cells to zero pressure, though a cube keeps a shear stress of about 1 GPa, and aged them: it put a vacancy (neutral, and +2) or a proton at each O, or a hydride beside each metal atom, relaxed, undid that and relaxed again, and kept any form that was over 0.04 eV lower with no O–O or metal–metal bond. A wider search can still find lower ones. A sputtered or ALD film isn't made so, and its structure may differ.", "known_errors": "At three sites in r²SCAN with a whole hole, a 3×3×3 mesh in place of the four k-points changed the cross-section by 1% on average, and moved the edge and peaks by at most 0.1 eV, though a faint peak can come or go. No larger cell was tried, and no second code has repeated a spectrum.", "lab_check": "Six measured peaks of crystalline β-Ga₂O₃, In₂O₃ and Mg(OH)₂ were compared with our nearest ones. On the scale that we had fixed beforehand, from the highest peaks of ZnO and MgO, r²SCAN's with a whole hole were 1.0 eV off on average, or 30% of the peaks' spacing, which misses our bar of 15%. That matched different peaks of MgO, so after seeing the spectra we set the scale here on ZnO alone. On it the miss is 0.5 eV (15%) with a whole hole in either functional, which is no fresh test. Half a hole does as well on the oxides, but gives no separate first peak in the hydroxide. The heights weren't checked, and we found no measured spectrum of a film like these or of a defect.", "series": "O K edges: oxygen vacancies in amorphous Ga–Zn oxide (Ga:Zn = 1:2)", "cell": {"name": "cell 4, site 152", "atoms_with_no_defect": "Ga24 Zn48 O84", "side_Å": 12.56, "film's_density_g/cm³": 5.14}, "charge": "+2", "metals_about_the_vacant_site_in_the_perfect_film": "GaZn3", "atoms_within_4_Å_of_the_defect_or_described_below,_by_their_numbers_in_this_cell,_xyz_in_Å": "the vacant site: 0.00 0.00 0.00; Zn 24: 1.76 1.00 -1.16; O 134: -2.06 -0.18 -1.83; Zn 43: -0.99 -1.78 -1.90; O 95: 2.84 -0.45 0.20; O 118: 0.34 1.65 -2.42; O 141: 2.32 2.23 0.31; Zn 68: -3.25 -0.25 -0.32; O 81: 1.07 -3.10 0.20; Zn 38: -1.77 1.77 -2.18; O 83: -0.15 2.62 2.13; O 129: -1.62 2.93 -0.66; O 126: 1.17 -1.26 3.00; O 98: 0.27 -1.35 -3.23; O 127: -3.03 -1.57 0.91; Zn 33: 2.72 -1.20 2.00; Ga 22: -1.70 3.04 1.17; Zn 52: 0.43 -2.91 2.22; Ga 2: 0.15 0.43 -3.82; O 152: -1.65 -3.31 -1.08; Ga 21: 3.63 1.11 0.82; O 139: 3.05 0.34 -2.46; O 110: -2.53 1.88 2.37", "about_this_form": ["The film doesn't go back once this defect is undone, so its changes include a lasting rearrangement."], "O": "atom 129", "is": "the most changed O within 4 Å", "neighbours_(and_how_many_O_each_metal_has)": "Ga at 1.84 Å (4 O), Zn at 1.91 Å (3 O), Zn at 1.92 Å (4 O)", "from_the_defect_Å": 3.41, "in_the_perfect_film": "Ga at 1.82 Å (4 O), Zn at 1.94 Å (4 O), Zn at 1.96 Å (4 O)", "moved_from_there_Å": 0.54, "initial-state_shift_in_r²SCAN_eV": 0.28, "of_which_the_change_from_the_perfect_film_eV": 0.59, "absorption_in_the_perfect_film": {"cross-section_in_Mb_at_every_0.5_eV_from_528_eV": {"r²SCAN, whole hole": "0.00 0.00 0.00 0.00 0.00 0.01 0.04 0.13 0.29 0.50 0.75 0.89 0.96 0.95 0.85 0.76 0.71 0.69 0.65 0.62 0.68 0.82 0.87 0.69 0.49 0.42 0.45 0.49 0.50 0.47 0.40 0.38 0.39 0.40 0.40 0.39 0.35 0.33 0.36 0.36 0.36", "r²SCAN, half a hole": "0.00 0.00 0.00 0.00 0.00 0.02 0.07 0.17 0.29 0.44 0.62 0.76 0.88 0.96 0.95 0.90 0.85 0.82 0.77 0.70 0.74 0.97 1.09 0.90 0.67 0.60 0.60 0.62 0.63 0.56 0.49 0.48 0.49 0.49 0.48 0.44 0.40 0.41 0.42 0.40 0.40", "LAK, whole hole": "0.00 0.00 0.00 0.00 0.00 0.01 0.05 0.16 0.33 0.56 0.78 0.90 0.95 0.90 0.79 0.71 0.68 0.67 0.62 0.60 0.68 0.82 0.83 0.65 0.46 0.39 0.43 0.47 0.49 0.45 0.39 0.38 0.39 0.40 0.40 0.38 0.34 0.32 0.35 0.36 0.35"}, "peaks_in_eV_(and_Mb)": {"r²SCAN, whole hole": "534.2 (0.97), 538.8 (0.88), 542.0 (0.50)", "r²SCAN, half a hole": "534.7 (0.96), 538.9 (1.09)", "LAK, whole hole": "534.0 (0.95), 538.8 (0.85), 541.9 (0.49)"}, "edge_eV": {"r²SCAN, whole hole": 531.89, "r²SCAN, half a hole": 531.86, "LAK, whole hole": 531.8}, "mean_energy_eV": {"r²SCAN, whole hole": 538.65, "r²SCAN, half a hole": 538.96, "LAK, whole hole": 538.59}}, "absorption_with_the_defect": {"cross-section_in_Mb_at_every_0.5_eV_from_528_eV": {"r²SCAN, whole hole": "0.00 0.00 0.00 0.00 0.00 0.00 0.01 0.05 0.14 0.36 0.70 1.07 1.33 1.39 1.15 0.84 0.68 0.60 0.54 0.54 0.62 0.64 0.53 0.41 0.32 0.30 0.33 0.33 0.34 0.39 0.47 0.51 0.50 0.43 0.43 0.48 0.47 0.50 0.55 0.50 0.45", "r²SCAN, half a hole": "0.00 0.00 0.00 0.00 0.00 0.00 0.02 0.07 0.18 0.33 0.51 0.76 1.16 1.46 1.32 1.11 0.96 0.79 0.72 0.76 0.87 0.83 0.67 0.51 0.43 0.43 0.40 0.38 0.39 0.45 0.52 0.56 0.50 0.48 0.52 0.51 0.53 0.61 0.59 0.53 0.53", "LAK, whole hole": "0.00 0.00 0.00 0.00 0.00 0.00 0.02 0.06 0.19 0.46 0.84 1.16 1.32 1.27 1.01 0.77 0.65 0.55 0.52 0.54 0.61 0.60 0.47 0.37 0.31 0.29 0.31 0.32 0.34 0.39 0.45 0.48 0.47 0.42 0.43 0.48 0.47 0.51 0.54 0.47 0.43"}, "peaks_in_eV_(and_Mb)": {"r²SCAN, whole hole": "534.3 (1.40), 538.3 (0.65), 543.6 (0.51), 547.0 (0.55)", "r²SCAN, half a hole": "534.5 (1.47), 538.1 (0.88), 543.4 (0.56), 546.6 (0.62)", "LAK, whole hole": "534.1 (1.33), 538.2 (0.63), 543.6 (0.49), 546.9 (0.55)"}, "edge_eV": {"r²SCAN, whole hole": 532.29, "r²SCAN, half a hole": 532.25, "LAK, whole hole": 532.15}, "mean_energy_eV": {"r²SCAN, whole hole": 538.83, "r²SCAN, half a hole": 539.03, "LAK, whole hole": 538.73}}, "change_from_the_perfect_film_eV": {"edge": {"r²SCAN, whole hole": 0.4, "r²SCAN, half a hole": 0.39, "LAK, whole hole": 0.35}, "mean energy": {"r²SCAN, whole hole": 0.18, "r²SCAN, half a hole": 0.06, "LAK, whole hole": 0.14}}, "run_times": ["r²SCAN ground state, with core levels and field gradients, in VASP, 2 runs (155 to 156 atoms): 521 to 619 s each on 16 vCPUs (AMD EPYC, Intel Xeon).", "r²SCAN single point with a core hole, and its absorption at that density, in VASP, 2 runs (155 to 156 atoms): 2,252 to 7,498 s each on 16 vCPUs (AMD EPYC, Intel Xeon).", "r²SCAN single point with half a core hole, and its absorption at that density, in VASP, 2 runs (155 to 156 atoms): 1,452 to 2,301 s each on 16 vCPUs (Intel Xeon).", "LAK single point with a core hole, and its absorption at that density, in VASP, 2 runs (155 to 156 atoms): 1,206 to 2,485 s each on 16 vCPUs (AMD EPYC, Intel Xeon).", "LAK ground state, with core levels and field gradients, in VASP, 2 runs (155 to 156 atoms): 581 to 886 s each on 16 vCPUs (AMD EPYC)."]}